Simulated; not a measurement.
{"series": "Loss of SH from Ga(SH)Z2 as a radical, in the gas", "what_changes": "the ligand Z, which stays", "about": "These values are gathered from the members' own records, and the series may have further members that aren't given here. A pair of members is compared in the methods that have both. The methods disagree on it if two put it in opposite orders, each by more than any stated margin, and it's otherwise too close to tell if one is within that margin. Signs are counted likewise. A percentage is null where the mean size is within the margin. Agreement between methods doesn't show that they're right.", "quantities": [{"quantity": "the reaction's enthalpy at 298 K, in kJ/mol", "methods_and_checks": ["Single points, in Gaussian bases, on PBE0-D3(BJ) structures, with shared vibrational and spin–orbit terms. CCSD(T) is in a triple-zeta basis, with MP2's correction to quadruple zeta. A member may never have been made. The check that follows covers only the members that are marked as within it. On 36 measured main-group bond enthalpies (nearly all to H, halogens or alkyls, and none of them to Ga or In), ωB97M-V is off by a mean of 10 kJ/mol (3.1%), and passes the marks that were set beforehand."], "members": [{"member": "GaH2(SH) (Z = H)", "ωB97M-V": 367.5, "PBE0-D3(BJ)": 365.3, "r²SCAN-D4": 363.6, "ωB97M(2)": 372.6, "CCSD(T)": 370.2}, {"member": "GaMe2(SH) (Z = Me)", "ωB97M-V": 372.4, "PBE0-D3(BJ)": 369.3, "r²SCAN-D4": 366.3, "ωB97M(2)": 377.1, "CCSD(T)": 374.9}, {"member": "GaCl2(SH) (Z = Cl)", "ωB97M-V": 333.6, "PBE0-D3(BJ)": 330.2, "r²SCAN-D4": 326.5, "ωB97M(2)": 339.9, "CCSD(T)": 339.2}, {"member": "Ga(SH)3 (Z = SH, sulfanyl)", "ωB97M-V": 337.1, "PBE0-D3(BJ)": 333.1, "r²SCAN-D4": 328.4, "ωB97M(2)": 343.0, "CCSD(T)": 340.2}], "agreement": {"margin": 4.0, "all methods": {"on_each_member's_sign": {"agree": 4, "disagree": 0}, "on_each_pair's_order": {"agree": 4, "disagree": 0, "too_close_to_tell": 2}}, "PBE0-D3(BJ) against ωB97M-V": {"on_each_member's_sign": {"agree": 4, "disagree": 0}, "on_each_pair's_order": {"agree": 4, "disagree": 0, "too_close_to_tell": 2}, "mean_difference": -3.17, "mean_absolute_difference_as_percent_of_the_mean_size": 0.9, "mean_absolute_difference_in_changes_between_members_as_percent_of_their_mean_size": 3.9}, "r²SCAN-D4 against ωB97M-V": {"on_each_member's_sign": {"agree": 4, "disagree": 0}, "on_each_pair's_order": {"agree": 4, "disagree": 0, "too_close_to_tell": 2}, "mean_difference": -6.45, "mean_absolute_difference_as_percent_of_the_mean_size": 1.8, "mean_absolute_difference_in_changes_between_members_as_percent_of_their_mean_size": 10.5}, "ωB97M(2) against ωB97M-V": {"on_each_member's_sign": {"agree": 4, "disagree": 0}, "on_each_pair's_order": {"agree": 5, "disagree": 0, "too_close_to_tell": 1}, "mean_difference": 5.5, "mean_absolute_difference_as_percent_of_the_mean_size": 1.6, "mean_absolute_difference_in_changes_between_members_as_percent_of_their_mean_size": 3.8}, "CCSD(T) against ωB97M-V": {"on_each_member's_sign": {"agree": 4, "disagree": 0}, "on_each_pair's_order": {"agree": 5, "disagree": 0, "too_close_to_tell": 1}, "mean_difference": 3.47, "mean_absolute_difference_as_percent_of_the_mean_size": 1.0, "mean_absolute_difference_in_changes_between_members_as_percent_of_their_mean_size": 6.6}}}, {"quantity": "the length of the bond that breaks, in Å", "methods_and_checks": ["Relaxed in PBE0-D3(BJ), in the DFT code. On 33 measured gas-phase bond lengths, PBE0-D3(BJ) is off by a mean of 0.009 Å (0.5%), and passes the marks that were set beforehand."], "members": [{"member": "GaH2(SH) (Z = H)", "PBE0-D3(BJ)": 2.19}, {"member": "GaMe2(SH) (Z = Me)", "PBE0-D3(BJ)": 2.211}, {"member": "GaCl2(SH) (Z = Cl)", "PBE0-D3(BJ)": 2.164}, {"member": "Ga(SH)3 (Z = SH, sulfanyl)", "PBE0-D3(BJ)": 2.186}]}]}